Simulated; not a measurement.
{"formula": "Y3Ru2Hg", "space_group": "P4/mmm", "property": "plasma frequency and Fermi velocity", "method": {"name": "r²SCAN", "program": "The DFT code and BoltzTraP2 26.3.1", "known_error": "In our tests on 28 metals, its plasma frequencies missed the measured ones by 13% in the median and were mostly too high, most of all in the magnets Fe and FeSn, at 1.7 and 2.6 times the measured."}, "notes": ["BoltzTraP2 interpolated the bands from 385 irreducible k-points. The sums over the Fermi surface are at 300 K, without spin–orbit coupling. The plasma frequency is Drude's, unscreened. All electrons are taken to have one mean free path λ, which isn't calculated. Correlations that make electrons heavier are left out."], "values": {"plasma_frequency_eV": 5.14, "rms_fermi_velocity_1e5_m_per_s": 6.08, "resistivity_times_mean_free_path_1e-16_ohm_m2": 12.1, "lowest_plasma_frequency_eV": 5.14, "highest_plasma_frequency_eV": 5.15, "resistivity_times_mean_free_path_along_best_axis_1e-16_ohm_m2": 11.8, "resistivity_times_mean_free_path_along_worst_axis_1e-16_ohm_m2": 12.7}, "structure": {"cell": {"a": 3.441, "c": 10.915}, "sites": [["Y", "1a", 0, 0, 0], ["Y", "2g", 0, 0, 0.3049], ["Ru", "2h", 0.5, 0.5, 0.1591], ["Hg", "1d", 0.5, 0.5, 0.5]], "relaxed_in": "r²SCAN", "starting_structure": "a calculated one from the Open Quantum Materials Database"}, "ground_state": {"method": "r²SCAN", "program": "dft", "energy_above_hull_meV_per_atom": 0, "magnetic_order": "none"}, "notes_on_the_results": {"notes": ["The plasma frequency is 5.14 eV in the ab plane and 5.15 along c, with a root mean square of 5.14. On their own k-mesh, these sums have 0.59 states per eV and atom at the Fermi level.", "The resistivity times λ is 11.8 × 10⁻¹⁶ Ω m² in the ab plane and 12.7 along c, with a harmonic mean of 12.1."]}, "run_times": {"this_property": ["r²SCAN single point with band energies, 2 runs (6 atoms, 384 k-points): 16 s (bands at 72 k-points) and 18 s (bands at 162 k-points) on 4 vCPUs (Intel Xeon).", "r²SCAN single point with band energies, 3 runs (6 atoms, 384 k-points): from 9 s (bands at 320 k-points) to 25 s (bands at 385 k-points) on 16 vCPUs (Intel Xeon), summing to 46 s.", "BoltzTraP2, band interpolation and Boltzmann transport, 3 runs (6 atoms, 4 bands): from 7 s (72 irreducible k-points) to 9 s (162 irreducible k-points) on 4 vCPUs (Intel Xeon), summing to 24 s.", "Together these used 16 vCPU-minutes."]}}